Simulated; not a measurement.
{"formula": "Ti9O17", "space_group": "P-1", "property": "surface energy and band edges", "of": {"face": "(0 1 -2)", "terminations": ["O (out of TiO), with half a plane of O at 0.24 Å, O (out of TiO) at 0.43 Å, Ti2O at 0.79 Å, Ti2O (out of Ti2O2) at 1.06 Å, O at 1.26 Å, TiO2 at 1.49 Å, TiO2 at 1.81 Å, O at 2.10 Å, TiO2 at 2.24 Å, O at 2.37 Å, TiO2 at 2.66 Å, TiO2 at 2.99 Å, O at 3.22 Å, Ti2O2 at 3.44 Å, Ti2O at 3.69 Å, O at 3.88 Å, TiO at 4.08 Å, 2 O at 4.24 Å, TiO at 4.50 Å and O at 4.62 Å beneath it as cut", "O (out of Ti2O2), with O at 0.37 Å, Ti (out of TiO) at 0.60 Å, half a plane of O at 0.73 Å, Ti (out of TiO) at 1.01 Å and O at 1.10 Å beneath it as cut"]}, "method": {"name": "r²SCAN+U (U = 1.4 eV on Ti) on a slab", "program": "dft"}, "notes": ["The cut isn't flat, but goes round some atoms.", "The cut breaks 15.3 Ti–O (1.86 to 2.15 Å) bonds per nm², for the two new faces together.", "The slab's two sides differ, so its energy and stress are their means, and any pair of numbers is in the order of the terminations.", "With a U, the d or f electrons at a face may have several states, and no other was sought.", "The slab is bare and stoichiometric. A learned potential (PET-OMat) chose its cut.", "The remaining notes are on the crystal's structure and ground state.", "r²SCAN+U can choose the wrong magnetic order, or give one to a crystal that really has none.", "A U can give moments to a compound with one d electron that really has none, as it does the metal SrVO₃, and VO₂, whose ions really pair."], "caution": "Some of these results are doubtful; see the notes after them.", "structure": {"cell": {"a": 5.552, "b": 7.138, "c": 14.78, "alpha": 96.51, "beta": 90.69, "gamma": 108.36}, "sites": [["Ti", "1a", 0, 0, 0], ["Ti", "1c", 0, 0.5, 0], ["Ti", "2i", 0.1576, 0.399, 0.7749], ["Ti", "2i", 0.1652, 0.9017, 0.7738], ["Ti", "2i", 0.252, 0.4093, 0.3385], ["Ti", "2i", 0.2609, 0.9103, 0.3436], ["Ti", "2i", 0.2964, 0.3107, 0.5418], ["Ti", "2i", 0.3032, 0.8104, 0.5451], ["Ti", "2i", 0.4192, 0.8027, 0.1174], ["Ti", "2i", 0.4274, 0.3, 0.1101], ["O", "2i", 0.0384, 0.8224, 0.4543], ["O", "2i", 0.0416, 0.1144, 0.7281], ["O", "2i", 0.0503, 0.6304, 0.1252], ["O", "2i", 0.0944, 0.7578, 0.6432], ["O", "2i", 0.1294, 0.2881, 0.0368], ["O", "2i", 0.1412, 0.6156, 0.3065], ["O", "2i", 0.1985, 0.2629, 0.2241], ["O", "2i", 0.2111, 0.0278, 0.8933], ["O", "2i", 0.2851, 0.686, 0.8049], ["O", "2i", 0.2948, 0.0157, 0.0788], ["O", "2i", 0.2924, 0.5317, 0.4772], ["O", "2i", 0.3481, 0.1882, 0.4051], ["O", "2i", 0.351, 0.6625, 0.987], ["O", "2i", 0.384, 0.449, 0.658], ["O", "2i", 0.4663, 0.1131, 0.5694], ["O", "2i", 0.4576, 0.413, 0.8439], ["O", "2i", 0.4885, 0.9487, 0.2495]], "relaxed_in": "r²SCAN+U (U = 1.4 eV on Ti)", "starting_structure": "a measured one from the Crystallography Open Database", "slab": {"atoms": 156, "thickness_A": 15.9, "surface_cell": {"a": 5.55, "b": 18.8, "gamma": 92.7}}}, "values": {"mean_surface_energy_J_per_m2": null, "ionisation_energy_eV": null, "electron_affinity_eV": null}, "ground_state": {"method": "r²SCAN+U", "program": "dft", "energy_above_hull_meV_per_atom": 5, "magnetic_order": "antiferromagnetic"}, "notes_on_the_results": {"notes": ["As cut, the slab has an electric field inside, from a polar cut or from charge that passes between its sides, and it wasn't relaxed. Another termination of this face needn't have one. Such a field tilts a slab's levels, and makes its energy depend on its thickness. So its figures are unreliable, and none is given as a value."], "on_the_method": {"known_error": "None applies, since it gives no value."}}, "run_times": {"this_property": ["The learned potential PET-OMat, first guess at the structure, which DFT may not use (52 atoms): 18 s on 4 vCPUs (AMD EPYC).", "The learned potential PET-OMat, screening and relaxations of candidate slabs, 5 runs: from 7 s (at most 96 atoms) to 12 min (at most 200 atoms, 11 faces) on 16 vCPUs, summing to 18 min.", "r²SCAN+U single point, with its SCF unconverged, 3 runs (spin-polarised, cell with vacuum): from 2.5 h (156 atoms, 12 k-points) to 6.0 h (260 atoms, 8 k-points) on 32 vCPUs, summing to 12 h.", "r²SCAN+U single point, out of memory, 3 runs (spin-polarised, cell with vacuum): from 21 s to 97 s (both of those: 260 atoms, 8 k-points) on 32 vCPUs, summing to 2.6 min.", "r²SCAN+U single point, unfinished (260 atoms, 8 k-points, spin-polarised, cell with vacuum): 51 min on 32 vCPUs (AMD EPYC).", "r²SCAN+U single point, 10 runs (spin-polarised): from 39 s (52 atoms, 9 k-points, cell with vacuum) to 9.7 min (104 atoms, 24 k-points, cell with vacuum) on 16 vCPUs (AMD EPYC), summing to 43 min.", "r²SCAN+U single point, 2 runs (156 atoms, spin-polarised, cell with vacuum): 18 min (12 k-points) and 2.6 h (30 k-points) on 32 vCPUs.", "r²SCAN+U relaxation in a fixed cell, 5 runs (spin-polarised): from 6.2 min (52 atoms, 16 k-points, cell with vacuum, 8 steps) to 9.3 min (52 atoms, 16 k-points, cell with vacuum, 14 steps) on 16 vCPUs (AMD EPYC), summing to 39 min.", "r²SCAN+U single point with band energies, 3 runs (spin-polarised): from 35 s (52 atoms, 18 k-points, bands at 1 k-point) to 7.8 min (104 atoms, 24 k-points, bands at 29 k-points, cell with vacuum) on 16 vCPUs (AMD EPYC), summing to 9.4 min.", "HSE06 single point with band energies (52 atoms, 18 k-points, bands at 5 k-points, spin-polarised): 3.6 min on 32 vCPUs (AMD EPYC).", "HSE06 single point (52 atoms, 9 k-points, spin-polarised, cell with vacuum): 42 min on 16 vCPUs (AMD EPYC).", "Together these used 560 vCPU-hours.", "These runs were for 7 cuts of its faces together."]}}